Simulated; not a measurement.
{"formula": "Ba2MgAg4Ge3", "space_group": "P-4m2", "property": "plasma frequency and Fermi velocity", "method": {"name": "r²SCAN", "program": "The DFT code and BoltzTraP2 26.3.1", "known_error": "In our tests on 28 metals, its plasma frequencies missed the measured ones by 13% in the median and were mostly too high, most of all in the magnets Fe and FeSn, at 1.7 and 2.6 times the measured."}, "notes": ["BoltzTraP2 interpolated the bands from 228 irreducible k-points. The sums over the Fermi surface are at 300 K, without spin–orbit coupling. The plasma frequency is Drude's, unscreened. All electrons are taken to have one mean free path λ, which isn't calculated. Correlations that make electrons heavier are left out."], "structure": {"cell": {"a": 4.614, "c": 11.081}, "sites": [["Ba", "2g", 0, 0.5, 0.2613], ["Mg", "1a", 0, 0, 0], ["Ag", "1c", 0.5, 0.5, 0.5], ["Ag", "1d", 0, 0, 0.5], ["Ag", "2g", 0, 0.5, 0.867], ["Ge", "1b", 0.5, 0.5, 0], ["Ge", "2g", 0, 0.5, 0.6271]], "relaxed_in": "r²SCAN", "starting_structure": "a calculated one from the Alexandria database"}, "values": {"plasma_frequency_eV": 3.83, "rms_fermi_velocity_1e5_m_per_s": 5.86, "resistivity_times_mean_free_path_1e-16_ohm_m2": 21.0, "lowest_plasma_frequency_eV": 2.87, "highest_plasma_frequency_eV": 4.22, "resistivity_times_mean_free_path_along_best_axis_1e-16_ohm_m2": 17.6, "resistivity_times_mean_free_path_along_worst_axis_1e-16_ohm_m2": 33.6}, "ground_state": {"method": "r²SCAN", "program": "dft", "energy_above_hull_meV_per_atom": 120, "magnetic_order": "none"}, "notes_on_the_results": {"notes": ["The plasma frequency is 4.22 eV in the ab plane and 2.87 along c, with a root mean square of 3.83. On their own k-mesh, these sums have 0.39 states per eV and atom at the Fermi level.", "The resistivity times λ is 17.6 × 10⁻¹⁶ Ω m² in the ab plane and 33.6 along c, with a harmonic mean of 21.0."]}, "run_times": {"this_property": ["r²SCAN single point with band energies (10 atoms, 196 k-points, bands at 40 k-points): 29 s on 4 vCPUs (Intel Xeon).", "r²SCAN single point with band energies, 4 runs (10 atoms, 196 k-points): from 21 s (bands at 98 k-points) to 50 s (bands at 320 k-points) on 16 vCPUs (Intel Xeon), summing to 2.4 min.", "BoltzTraP2, band interpolation and Boltzmann transport, 3 runs (10 atoms): from 3 s (6 bands, 40 irreducible k-points) to 4 s (7 bands, 228 irreducible k-points) on 4 vCPUs (AMD EPYC), summing to 11 s.", "Together these used 41 vCPU-minutes."]}}